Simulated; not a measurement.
{"fragment": "CH3C(CH2)NC(CH2)N", "formula": "C5H7N2", "face": "NiSi(111)", "about": "Part of a network of reactions for the thermal atomic layer deposition of NiSi on itself. The slab was cut from the crystal at rev-vdW-DF2's lattice (a = 5.156, b = 3.364, c = 5.600 Å), and is 8.2 Å thick, with its lowest 57% of atoms held and Ni and Si outermost. In rev-vdW-DF2 it had the lowest surface energy, by only 1 to 3%, of 39 endings of 9 low-index faces that aren't polar, each in its smallest cell, at chemical potentials midway between those of the film's equilibria with its two neighbouring solids. In rev-vdW-DF2's tests of this slab with Cl, CO and an adatom, a finer k-mesh than the energies' moved an energy of adsorption by up to 0.01 eV (0.8%), a wider cell (where the site was the same) by 0.009 eV (0.7%), and more held layers by 0.03 eV (2.3%), where the percentages are of those energies' mean size.", "method": "Plane-wave PAW DFT. rev-vdW-DF2 made the structures and vibrations, from starts that learned potentials proposed, and r²SCAN+rVV10, optB88-vdW and RPBE are single points on those structures. optB88-vdW is close kin to rev-vdW-DF2, so their agreement shows little, and RPBE has no dispersion, so it binds large fragments too weakly. A star marks what is adsorbed. Each fragment is alone in its cell on a clean face, where a film that grows is crowded and rough. Energies are electronic, with no zero-point energy unless they say so. The slab is Ni42Si48, with its lowest 51 atoms held, in a cell of 1.16 nm² by 27.5 Å, with a dipole correction. Its k-mesh is 2×2 shifted for structures and 3×3 shifted for energies, which are extrapolated from a Gaussian smearing of 0.2 eV. Each energy had a search for lower electronic states. rev-vdW-DF2's also tested for a magnet, and the other methods have spin only where it found one. Free molecules and solids were relaxed in rev-vdW-DF2 too, in cells and meshes of their own, and each method has one cutoff for them and the slab. Atoms count as bonded within 1.22 times the sum of their covalent radii plus 0.1 Å, and hollows of different stacking aren't told apart. Wavenumbers are with the slab held still, so by the reduced mass the stretch of a bond to one of its atoms is too low, by up to about half where that atom is much the lighter.", "search": "The learned potential PET-MAD relaxed 112 starts, which were made by docking it at random sites. It then tried 96 changes to the lowest. Another learned potential relaxed 144 more starts. DFT relaxed 6 of the proposed structures. Its state came from none of those searches' starts, but from a second search or a saddle's descent.", "known_errors": ["Against 9 binding energies of H, O and small molecules on Ru, Rh and Ir, derived from measurements, the mean absolute error was 0.33 eV (29% of the mean size) in rev-vdW-DF2, 0.49 (43%) in r²SCAN+rVV10, 0.33 (29%) in optB88-vdW and 0.29 (25%) in RPBE. In rev-vdW-DF2, all of them were too strong. RPBE's error is mostly that of NH₃ and two alkanes, which it binds too weakly or not at all. In rev-vdW-DF2, 7 differences between them of over 0.2 eV (0.61 on average) were 25% off, and 100% had the right sign. So rev-vdW-DF2 missed our pass mark (0.2 eV and 25%, with differences under 50% off and 85% right in sign). Trends between faces are barely tested. No measured case had a halogen, a precursor or a large ligand, or was on Mo or a compound.", "A random 75 early fragments were searched again, about three times as hard and from another seed. In rev-vdW-DF2 that found a state over 0.1 eV lower (3% of a mean formation energy) in 6 of them, by at most 0.8 eV. The larger ones among them had had about 50 to 65 starts on PET-MAD, where later ones have 112."], "first_starts_that_became_something_else_on_PET-MAD": {"cyclo[C(NC(CH2)(CH3))CH2N]*": 7, "CH3C(CH2)N* + CH2CN*": 2, "cyclo[C(CH2)NC(CH3)CH2N]*": 1}, "formation_energy_eV": {"reaction": "5 CH4(g) + 2 NH3(g) → CH3C(CH2)NC(CH2)N* + 9.5 H2(g)", "rev-vdW-DF2": 4.19, "r²SCAN+rVV10": 4.61, "optB88-vdW": 4.09, "RPBE": 6.88, "range": "2.79 eV, 56% of their mean size (0.52 eV without RPBE)", "signs": "agree"}, "in_rev-vdW-DF2": {"bonded": "C to 1 Si (×3); N to 1 Si; N to 1 Ni and 1 Si", "bonds_to_the_slab_Å": {"C1–Si(s)": [1.93], "C4–Si(s)": [1.97], "N9–Si(s)": [1.87], "C11–Si(s)": [1.97], "N14–Si(s)": [1.76], "N14–Ni(s)": [1.94]}, "own_bonds_Å": {"C1–C4": 1.54, "C4–C5": 1.53, "C4–N9": 1.5, "N9–C10": 1.36, "C10–C11": 1.48, "C10–N14": 1.34}, "bader_charge_e": -3.18, "bader_charges_e": {"C1": -0.62, "C4": -0.27, "C5": 0.02, "N9": -1.34, "C10": 0.95, "C11": -0.56, "N14": -1.51}, "work_function_eV": {"clean": 4.92, "with_it": 4.31}, "d_band_centre_of_the_bonded_atoms_when_clean_eV": -2.02, "largest_move_of_a_slab_atom_Å": 0.28, "poses_and_their_eV_above_it_on_the_structures_mesh": [["C to 1 Si (×3); N to 1 Si; N to 1 Ni and 1 Si", 0.0], ["C to 1 Si (×2); N to 1 Ni and 1 Si", 0.39], ["C to 1 Si (×3); N to 1 Si; N to 1 Ni and 1 Si", 0.42], ["N to 1 Si; C to 1 Si; N to 1 Ni and 1 Si", 0.47], ["C to 1 Si (×2); N to 1 Si; N to 1 Ni and 1 Si", 0.7], ["C to 1 Si (×3); N to 1 Si (×2)", 0.77]], "structure_Å": "C1 0.00 0.00 1.53; H2 -0.93 0.07 2.12; H3 0.78 0.59 2.03; C4 0.50 -1.46 1.39; C5 1.34 -1.81 2.63; H6 1.92 -0.92 2.91; H7 0.69 -2.08 3.48; H8 2.07 -2.60 2.45; N9 -0.65 -2.38 1.10; C10 -0.71 -3.72 1.31; C11 0.43 -4.56 1.71; H12 0.09 -5.56 2.02; H13 1.11 -4.15 2.46; N14 -1.79 -4.36 0.83; Si(s) -0.30 0.81 -0.20; Si(s) 1.58 -1.50 -0.26; Si(s) -1.57 -2.02 -0.49; Si(s) 1.34 -4.75 -0.03; Si(s) -1.87 -5.82 -0.16; Ni(s) -3.29 -3.68 -0.18"}, "run_times": ["a search for a fragment's poses with the learned potential PET-MAD (104 atoms): 728 s on 16 vCPUs (AMD EPYC).", "relaxations with a learned potential, and not DFT (104 atoms): 24 s on one shared H100.", "rev-vdW-DF2 relaxation of a slab, 7 runs (90 to 104 atoms): 40 to 283 s each on 16 vCPUs (AMD EPYC, Intel Xeon).", "rev-vdW-DF2 single point on a slab, with a search for lower electronic states, 3 runs (90 to 104 atoms): 25 to 755 s each on 16 vCPUs (AMD EPYC, Intel Xeon).", "r²SCAN+rVV10 single point on a slab, with a search for lower electronic states, 2 runs (90 to 104 atoms): 171 to 1,045 s each on 16 vCPUs (AMD EPYC, Intel Xeon).", "optB88-vdW single point on a slab, with a search for lower electronic states, 2 runs (90 to 104 atoms): 38 to 51 s each on 16 vCPUs (AMD EPYC).", "RPBE single point on a slab, with a search for lower electronic states, 2 runs (90 to 104 atoms): 40 to 170 s each on 16 vCPUs (AMD EPYC, Intel Xeon).", "rev-vdW-DF2 force constants of an adsorbate by finite differences in the DFT code, 3 runs (104 atoms): 423 to 1,389 s each on 16 vCPUs (AMD EPYC, Intel Xeon)."]}